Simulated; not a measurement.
{"formula": "La2AuAlTe5", "space_group": "Cmc2_1", "property": "refractive index and optical absorption", "method": {"name": "r²SCAN+rVV10 by independent particles, moved to HSE06's gap, without excitons, local fields, phonons or spin–orbit coupling", "program": "dft", "known_error": "In our tests on 54 crystals with direct gaps over 1.2 eV, it missed the refractive index measured below the gap by 3% on average, while Abbe numbers were about a quarter too high, and absorption near the edge was often only half the measured."}, "notes": ["If p, d or f levels of Au and Te form a band edge, spin–orbit coupling mixes them, which can brighten a weak or forbidden transition, though not one that parity forbids, and can shrink the spread between polarisations. r²SCAN+rVV10 misplaces the f levels of La, so the transitions from or to them are unreliable.", "The remaining notes are on the crystal's structure and ground state.", "Without spin–orbit coupling, a narrow gap in r²SCAN+rVV10 of a compound of Sb, Te, Hg or Tl can be too wide as well as too narrow.", "With spin–orbit coupling a gap in r²SCAN+rVV10 is usually too narrow, so it needn't be nearer the real one than the gap without."], "caution": "Some of these results are doubtful; see the notes after them.", "values": {"refractive_index_at_long_wavelengths": 3.38, "electronic_permittivity": 11.5, "refractive_index_at_589_nm": 4.12, "refractive_index_at_589_nm_by_polarisation": {"along a": 4.08, "along b": 4.32, "along c": 3.96}, "birefringence_at_long_wavelengths": 0.102, "birefringence_at_589_nm": 0.364, "abbe_number": null, "onset_of_direct_absorption_at_1_per_μm_eV": 1.23, "onset_above_band_gap_eV": 0.34, "onset_of_direct_absorption_at_10_per_μm_eV": 1.94, "direct_absorption_at_589_nm_per_μm": 15, "efficiency_of_an_ideal_solar_cell_0.5_μm_thick_by_direct_absorption_percent": 23.3}, "structure": {"cell": {"a": 4.456, "b": 19.404, "c": 12.723}, "sites": [["La", "4a", 0, 0.1165, 0], ["La", "4a", 0, 0.1221, 0.3806], ["Au", "4a", 0, 0.2587, 0.5611], ["Al", "4a", 0, 0.4108, 0.2121], ["Te", "4a", 0, 0.0397, 0.6193], ["Te", "4a", 0, 0.3031, 0.341], ["Te", "4a", 0, 0.3165, 0.0425], ["Te", "4a", 0, 0.3671, 0.689], ["Te", "4a", 0, 0.492, 0.3893]], "relaxed_in": "r²SCAN+rVV10", "starting_structure": "a calculated one from the Alexandria database"}, "ground_state": {"method": "r²SCAN+rVV10", "program": "dft", "energy_above_hull_meV_per_atom": 59, "magnetic_order": "none"}, "notes_on_the_results": {"notes": ["Every transition is moved up by 0.22 eV, which makes the least direct gap 0.90 eV, as in HSE06. That is also its band gap, to within 0.02 eV.", "The transition across r²SCAN+rVV10's least direct gap, at Γ, is weak: its Kane energy 2|p|²/m is 0.43 eV, as a mean over polarisations (0.00 along a, 1.3 along b and 0.00 along c). The first transition at that point whose mean Kane energy is 1 eV or more lies 1.02 eV higher.", "Direct absorption that is under 1 per μm, but can still matter in a thick piece, begins at the least direct gap of 0.90 eV.", "Some polarisation reaches 1 per μm at 0.94 eV, and at 1.40 eV all of them do, a spread of 0.46 eV. By axis, it is first reached at 1.40 eV along a, 0.94 eV along b and 1.20 eV along c. In between, the strongest absorption falls back to 1.5 per μm, at 1.28 eV.", "Up to 8 eV, the mean ε₂, smoothed by 0.1 eV, has a peak of 14 at 3.7 eV.", "Light of 589 nm lies above the direct gap, so the index there is the real part of a complex one, which we haven't tested and which can change fast with the wavelength. The mean index rises by 0.0856 from 656 to 486 nm, for an Abbe number of 36.5, which doesn't count, since the crystal absorbs at or near those wavelengths.", "Sunlight (AM1.5G) offers 52.1 mA/cm² above the band gap of 0.89 eV, of which a film 500 nm thick on a mirror, with no reflection at its front, absorbs 42.5. With only the radiative loss of a perfect absorber with that gap, a film's efficiency would be 23.3%.", "Spin–orbit coupling, which is left out, narrows the least direct gap by 0.18 eV, and may move the onsets by as much.", "The onsets share the error of HSE06's gap. In our tests on 27 semiconductors to which it gave under 1 eV, HSE06 missed the measured gap by 0.2 eV on average."]}, "run_times": {"this_property": ["HSE06 single point with band energies (18 atoms, 24 k-points, bands at 4 k-points): 37 s on 32 vCPUs (AMD EPYC).", "r²SCAN+rVV10 single point with independent-particle optics (18 atoms, 81 k-points, 268 bands, k·p interpolation between the k-points): 79 s on 16 vCPUs (AMD EPYC).", "r²SCAN+rVV10 single point with independent-particle optics (18 atoms, 81 k-points, 1 k-point for the optics, 77 empty bands): 41 s on 16 vCPUs (AMD EPYC).", "Together these used 52 vCPU-minutes."]}}